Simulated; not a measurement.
{"formula": "PuIBr", "space_group": "C2/m", "property": "orbital make-up of the electronic states", "method": {"name": "r²SCAN+rVV10, with Löwdin's projections of the states", "program": "our DFT code", "known_error": "In our tests on 61 crystals, our DFT code and VASP agreed within 0.05 eV on a centre and 1 point on a share nine times in ten, but another choice of orbitals often changes a share by 10 to 60% of itself, and typically moves a centre by 0.1 eV, or by 0.3 for an early metal's d and 0.7 for a metal's p."}, "notes": ["Our DFT code projects the states on free atoms' orbitals, made orthogonal by Löwdin's method, and our own script averages over energy, so counts and shares are approximate.", "A shell's centre is the mean energy of the middle 80% of its filled states, over all its element's atoms, and its marks are the means around their 10% and 90% points. Its count includes its share of the bonds, so a formally empty shell has one too.", "Energies are from the Fermi level, and states are counted down to −12 eV, or −17 for Pu 6d, I 5p and Br 4p. A shell may have gaps between its marks, so its centre is a mean and needn't be a level. Weight in a distant band can pull a mark far out, and the centre too.", "In reality the 5f states of Pu are much changed by spin–orbit coupling and by correlation, which are left out, so their figures are only a rough guide.", "Densities of states are of both spins, and are converged to about 5%, except beside narrow peaks and in dips. Those at the Fermi level are averaged over about 0.1 eV, so beside a steep edge they take in its tail.", "The rest of the states lies in shells that aren't named, such as most elements' outer s, or in no orbital, as between the atoms. Most metals' empty p shells aren't projected on, so their neighbours' counts and shares take in part of that weight.", "The d shell of Pu is wide enough to take in part of the neighbours' states, so its weight in the filled states and at the Fermi level can be too high.", "These states are calculated without spin–orbit coupling, which would split Br 4p and I 5p.", "The remaining notes are on the crystal's structure and ground state.", "A partly filled 5f shell has several states in r²SCAN, and a calculation can end in one that is up to 0.1 eV per atom above the lowest, with another gap and another ranking of the magnetic orders. In our tests, r²SCAN's volumes for metals with moments on plutonium ran from 6% too small to 10% too large. In our tests, r²SCAN put plutonium's dihalides, Pu₂Cl₅ and Pu₂Br₅ 50 to 150 meV per atom below mixtures of the metal and the trihalide. That is doubtful, since a study of the phase diagram of Pu and PuCl₃ found no lower chloride (Los Alamos report LADC-5728).", "The ground state's moments on plutonium are the spins alone, without the orbital moments that spin–orbit coupling brings. The real moments on plutonium, and their order, may be quite different, and in many such metals they vanish.", "DFT can miss strong correlation in the 5f bands of plutonium, so the real states at the Fermi level may be quite different.", "Without a U, r²SCAN+rVV10 can turn an insulating oxide or halide with moments into a metal.", "r²SCAN+rVV10 can give a metal moments that are too large, or that the real one lacks, and can choose the wrong order."], "caution": "Some of these results are doubtful; see the notes after them.", "structure": {"cell": {"a": 15.722, "b": 4.12, "c": 7.077, "beta": 114.8}, "sites": [["Pu", "4i", 0.2495, 0, 0.2618], ["I", "4i", 0.1091, 0, 0.7858], ["Br", "4i", 0.3797, 0, 0.7077]], "relaxed_in": "r²SCAN+rVV10", "starting_structure": "a calculated one from the Alexandria database"}, "values": {"filled_shells": {"Pu 6d": {"electrons_per_atom": 1.9, "centre_eV": null, "lower_mark_eV": null, "upper_mark_eV": -0.5}, "Pu 5f": {"electrons_per_atom": 5.6, "centre_eV": -1.04, "lower_mark_eV": -1.9, "upper_mark_eV": -0.4}, "I 5p": {"electrons_per_atom": 5.0, "centre_eV": -4.19, "lower_mark_eV": -5.5, "upper_mark_eV": -3.5}, "Br 4p": {"electrons_per_atom": 5.2, "centre_eV": -5.08, "lower_mark_eV": -5.9, "upper_mark_eV": -4.0}}, "states_at_the_fermi_level_per_eV_per_atom": 0.61, "mean_states_per_eV_per_atom_in_ranges_from_the_fermi_level": {"−1.5 to 0 eV": 1.21, "−0.3 to 0 eV": 0.33, "0 to 0.3 eV": 1.3, "0 to 1.5 eV": 0.66}, "shares_at_the_fermi_level_percent": {"Pu 5f": 93, "I 5p": 3, "Pu 6d": 2, "Br 4p": 2, "the rest": 1}, "states_at_the_fermi_level_per_eV_per_atom_of_its_element": {"Pu 6d": 0.044, "Pu 5f": 1.68, "I 5p": 0.047, "Br 4p": 0.034}}, "ground_state": {"method": "r²SCAN+rVV10", "program": "our DFT code", "energy_above_hull_meV_per_atom": 37, "magnetic_order": "ferromagnetic", "kind_of_order_is_decided_in_this_method": false}, "notes_on_the_results": {"notes": ["Part of Pu 6d lies far down, among the s bands, which pull its lower mark down to −14.5 eV, and can pull its centre too, which comes out at −5.00 eV, so neither is given as a value.", "Averaged over about 0.1 eV, the curve that gives the ranges' means has 1.188 at its own Fermi level, so the figures at the Fermi level depend much on how the states are smeared and sampled.", "Within 1.5 eV of the Fermi level the density of states, per eV and atom and averaged over about 0.1 eV, is highest (3.49) at −1.20 eV. It stays above half of that from −1.28 to −1.02 eV. Within 1.5 eV of the Fermi level it is lowest (0.30) at +0.35 eV.", "The remaining notes are on the crystal's structure and ground state.", "The magnetic order is undecided, since the lowest states are too close to rank with confidence."]}, "run_times": {"this_property": ["Our DFT code, r²SCAN+rVV10 single point with density of states (6 atoms, 486 k-points, 2,890-point k-mesh for the density of states, spin-polarised): 2.9 min on 16 vCPUs (Intel Xeon)."]}}